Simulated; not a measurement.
{"formula": "Sr2CaBN3", "space_group": "P4/mmm", "property": "refractive index and optical absorption", "method": {"name": "r²SCAN by independent particles, moved to HSE06's gap, without excitons, local fields, phonons or spin–orbit coupling", "program": "dft", "known_error": "In our tests on 54 crystals with direct gaps over 1.2 eV, it missed the refractive index measured below the gap by 3% on average, while Abbe numbers were about a quarter too high, and absorption near the edge was often only half the measured."}, "notes": ["Local fields, which are strong in a molecule or a molecular ion, would lower the index most along its bonds, and can halve the birefringence.", "The onsets share the error of HSE06's gap. In our tests on 150 semiconductors to which it gave 1 to 4 eV, HSE06 missed the measured gap by 0.3 eV on average, and was up to about 1 eV too narrow in ionic ones.", "The remaining notes are on the crystal's structure and ground state.", "The gap in r²SCAN is typically 20 to 30% too narrow, by our tests."], "caution": "Some of these results are doubtful; see the notes after them.", "structure": {"cell": {"a": 3.716, "c": 8.379}, "sites": [["Sr", "2g", 0, 0, 0.2849], ["Ca", "1c", 0.5, 0.5, 0], ["B", "1d", 0.5, 0.5, 0.5], ["N", "1a", 0, 0, 0], ["N", "2h", 0.5, 0.5, 0.3392]], "relaxed_in": "r²SCAN", "starting_structure": "a calculated one, made by putting other elements into a structure from the Materials Project or the Crystallography Open Database and relaxing it with the learned potential PET-OMat"}, "values": {"refractive_index_at_long_wavelengths": 2.22, "electronic_permittivity": 4.93, "refractive_index_at_589_nm": 2.43, "refractive_index_at_589_nm_by_polarisation": {"across c": 2.22, "along c": 2.81}, "birefringence_at_long_wavelengths": 0.463, "birefringence_at_589_nm": 0.584, "abbe_number": null, "onset_of_direct_absorption_at_1_per_μm_eV": 2.23, "onset_above_band_gap_eV": 0.52, "onset_of_direct_absorption_at_10_per_μm_eV": 3.08, "direct_absorption_at_589_nm_per_μm": 0.23, "efficiency_of_an_ideal_solar_cell_0.5_μm_thick_by_direct_absorption_percent": 15.1}, "ground_state": {"method": "r²SCAN", "program": "dft", "energy_above_hull_meV_per_atom": 18, "magnetic_order": "none"}, "notes_on_the_results": {"notes": ["Every transition is moved up by 0.46 eV, which makes the least direct gap 1.71 eV, as in HSE06. That is also its band gap, to within 0.02 eV.", "The transition across r²SCAN's least direct gap, at Γ, is weak: its Kane energy 2|p|²/m is 0.17 eV, as a mean over polarisations (0.25 across c and 0.00 along c). That is summed over the 2 transitions within about 0.03 eV of the lowest. The first transition at that point whose mean Kane energy is 1 eV or more lies 0.49 eV higher.", "Direct absorption that is under 1 per μm, but can still matter in a thick piece, begins at the least direct gap of 1.71 eV.", "Some polarisation reaches 1 per μm at 2.20 eV, and at 2.49 eV all of them do, a spread of 0.28 eV. By axis, it is first reached at 2.20 eV across c and 2.49 eV along c.", "Up to 9 eV, the mean ε₂, smoothed, has peaks of 5.3 at 3.5 eV, 6.9 at 5.6 eV and 4.5 at 8.2 eV.", "Light of 589 nm lies above the direct gap, so the index there is the real part of a complex one, which we haven't tested and which can change fast with the wavelength. The mean index rises by 0.2075 from 656 to 486 nm, for an Abbe number of 6.9, which doesn't count, since the crystal absorbs at or near those wavelengths.", "Sunlight (AM1.5G) offers 22.4 mA/cm² above the band gap of 1.70 eV, of which a film 500 nm thick on a mirror, with no reflection at its front, absorbs 11.8. With only the radiative loss of a perfect absorber with that gap, a film's efficiency would be 15.1%."]}, "run_times": {"this_property": ["HSE06 single point with band energies (7 atoms, 128 k-points, bands at 1 k-point): 12 s on 16 vCPUs (AMD EPYC).", "r²SCAN single point with independent-particle optics, 2 runs (7 atoms, 144 k-points): 10 s (1 k-point for the optics, 26 empty bands) and 44 s (40 empty bands) on 4 vCPUs (AMD EPYC).", "Together these used 6.8 vCPU-minutes."]}}